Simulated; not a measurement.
{"formula": "Fe2TiO4", "space_group": "Imma", "property": "relaxed structure and ground state", "method": {"name": "BEEF-vdW", "program": "VASP 6.6.1", "in_general": "The crystal is relaxed with density functional theory in VASP, a plane-wave PAW code, using BEEF-vdW, a nonlocal van der Waals functional that was trained on molecules, solids and surfaces, with spin. DFT starts from a learned potential's guess (PET-MAD or PET-OMat) where that lies near the starting structure, and from the starting structure too where the guess goes far. A few collinear magnetic orders are tried wherever a moment survives, and the relaxation keeps the starting symmetry unless such an order lowers it. All this is at 0 K, for perfectly ordered crystals, without zero-point energy, spin–orbit coupling or a Hubbard U. VASP gives the energies, forces and stresses, and our own optimiser moves the atoms and the cell, with the stress corrected for the finite cutoff.", "caveats": ["The ground state's runs didn't search the filling of the open d or f shell, so a state of lower energy, perhaps with a gap, may have been missed.", "The real crystal is a cubic inverse spinel, with Ti and Fe mixed on the octahedral sites. This is an ordered model of it, in Imma, whose a and b axes lie at 45° to the cube's."]}, "values": {"volume_Å3_per_atom": 11.07, "density_g_per_cm3": 4.79, "formation_energy_eV_per_atom": -1.864, "band_gap_eV": 0.0, "magnetic_order": "ferrimagnetic", "net_spin_moment_μB_per_formula_unit": 0.04, "largest_atomic_spin_moment_μB": 3.34}, "structure": {"cell": {"a": 5.924, "b": 6.03, "c": 8.681}, "sites": [["Fe", "4c", 0.25, 0.25, 0.25], ["Fe", "4e", 0, 0.25, 0.635], ["Ti", "4a", 0, 0, 0], ["O", "8h", 0, 0.0082, 0.2304], ["O", "8i", 0.2313, 0.25, 0.0032]], "relaxed_in": "BEEF-vdW", "starting_structure": "a guess, made by putting its elements into the structure of NiFe2O4 from the Materials Project", "before_relaxation": {"space_group": "Imma", "cell": {"a": 6.054, "b": 6.057, "c": 8.507}, "sites": [["Fe", "4c", 0.25, 0.25, 0.25], ["Fe", "4e", 0, 0.25, 0.6225], ["Ti", "4a", 0, 0, 0], ["O", "8h", 0, 0.0135, 0.2477], ["O", "8i", 0.2404, 0.25, 0.0084]]}}, "notes_on_the_results": {"notes": ["Relaxed Fe₂TiO₄: space group Imma, 14 atoms in the primitive cell, 11.07 Å³ per atom, 4.79 g/cm³", "Neighbours: Fe1 has 6 O (4 at 2.08 and 2 at 2.15 Å) [FeO₆ octahedron, angles 83 to 97°]. Fe2 has 4 O (2 at 1.95 and 2 at 1.99 Å) [FeO₄ tetrahedron]. Ti has 6 O (2 at 2.00 and 4 at 2.04 Å) [TiO₆ octahedron, angles 85 to 95°]. O1 has 3 Fe (1 at 1.95 and 2 at 2.08 Å) and 1 Ti at 2.00 Å. O2 has 2 Fe at 1.99 and 2.15 Å and 2 Ti at 2.04 Å. The shortest Fe–Fe distance is 2.96 Å, Ti–Ti 3.01 Å and Fe–Ti 3.03 Å.", "DFT ends in this structure both from the starting structure and from a learned potential's guess.", "Formation energy: −1.864 eV per atom, from ferromagnetic bcc Fe (space group Im-3m), hcp Ti (space group P6_3/mmc) and O₂ molecules.", "Magnetism: ferrimagnetic, with a net moment of 0.04 μB per formula unit (μ₀M = 0.007 T). Spins are parallel out to 2.96 Å, and opposed in all of the Fe1–Fe2 pairs at 3.50 Å and in none of the Fe2–Fe2 pairs at 3.57 Å. The moments within atomic spheres, whose radii are about 0.4 of each atom's shortest bond and so grow with it, are Fe1 3.34, Fe2 −3.20, Ti 0.07 μB.", "This is the lowest state found from 14 collinear starts. On the structure relaxed from parallel spins, rougher runs with fewer k-points give the states these energies in meV per Fe, by the share of pairs that are opposed: this order (none of Fe1–Fe1 at 2.99 Å, all of Fe1–Fe2 at 3.52 Å and all at 3.65 Å), −25; none of Fe1–Fe1 at 2.99 Å, half of Fe1–Fe2 at 3.52 Å and all at 3.65 Å, −13.9; none of Fe1–Fe1 at 2.99 Å, all of Fe1–Fe2 at 3.52 Å and none at 3.65 Å, −12.1; all of Fe1–Fe1 at 2.99 Å, half of Fe1–Fe2 at 3.52 Å and half at 3.65 Å, −0.1; parallel, 0. With each relaxed and with the full k-points, this state lies 37 meV per Fe below parallel spins. The list leaves out further states, from −11.4 up.", "Band gap (BEEF-vdW): none, so it is a metal. The density of states at the Fermi level, averaged over about 0.1 eV, is 0.98 per eV per atom. Its spin polarisation is 18%, in favour of the majority spin."]}, "run_times": {"this_calculation": ["The learned potential PET-OMat, first guess at the structure, which DFT may not use (14 atoms): 14 s on 4 vCPUs (AMD EPYC).", "VASP, BEEF-vdW single point, 32 runs (14 atoms): from 80 s (3×3×3 k-mesh, spin-polarised, light settings) to 15 min (300 k-points, spin-polarised) on 16 vCPUs, summing to 2.7 h.", "VASP, BEEF-vdW single point, 23 runs (28 atoms, spin-polarised): from 3.6 min to 45 min (both of those: 54 k-points, light settings) on 32 vCPUs, summing to 4.1 h.", "The learned potential PET-OMat, finite-difference Hessian to precondition DFT's relaxation, 16 runs: from 8 s (14 atoms) to 15 s (28 atoms) on 4 vCPUs (AMD EPYC), summing to 2.7 min.", "VASP, BEEF-vdW relaxation, 12 runs (14 atoms, spin-polarised): from 16 min (5×5×5 k-mesh, 3 steps) to 2.1 h (5×5×5 k-mesh, 17 steps) on 16 vCPUs, summing to 9.6 h.", "VASP, BEEF-vdW relaxation, 4 runs (28 atoms, spin-polarised): from 39 min (64 k-points, 5 steps) to 2.6 h (72 k-points, 15 steps) on 32 vCPUs, summing to 7.2 h.", "VASP, BEEF-vdW single point with band energies (14 atoms, 320 k-points, bands at 153 k-points, spin-polarised): 22 min on 16 vCPUs (AMD EPYC).", "Together these used 564 vCPU-hours."]}}